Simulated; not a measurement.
{"formula": "TaOI2", "space_group": "C2/m", "property": "phonon spectrum", "method": {"name": "harmonic phonons by finite displacements in r²SCAN+rVV10", "program": "The DFT code for the forces and phonopy 4.13 for the interpolation, with our own scripts for the force constants and sums", "known_error": "In our tests of r²SCAN on insulators without moments, the highest optical frequency at Γ, without any longitudinal shift, was typically 1.3% from the measured one (91 crystals) and the entropy at 298 K 1.2% (62), with nine in ten within about 6 and 4%, but one soft polar mode was 30% too low."}, "notes": ["The force constants are from frozen waves at 14 distinct wavevectors, on a superlattice that is at least 15 Å across.", "The LO–TO splitting is from Born charges and ε∞ found by perturbation theory with r²SCAN.", "The optical frequencies at Γ are without the shift of the longitudinal modes.", "The sums over the modes are given whether or not the crystal survives to each temperature, and leave out anharmonicity and thermal expansion.", "An instability between the calculated wavevectors could be missed, as could a weak one to a uniform strain.", "The Debye temperature is that of a Debye spectrum with the same mean frequency, and can lie far from the usual one, which rests on the sound waves.", "The dispersion's lines are in the reciprocal axes of the conventional cell, and run from Γ up to the wave that doubles the primitive cell. A point with * is interpolated, which is least sure for the lowest branches, and can make a real mode imaginary. At ζ = 0 the longitudinal modes have their shift for that direction.", "Wavevectors q are in the reciprocal axes of the conventional cell.", "The values leave out spin–orbit coupling.", "The remaining notes are on the crystal's structure and ground state.", "The gap of a halide in r²SCAN+rVV10 is typically 25 to 35% too narrow, by our tests."], "structure": {"cell": {"a": 15.443, "b": 3.864, "c": 7.461, "beta": 105.29}, "sites": [["Ta", "4i", 0.0004, 0, 0.2945], ["O", "4i", 0.5007, 0, 0.2874], ["I", "4i", 0.1263, 0, 0.0679], ["I", "4i", 0.1547, 0, 0.5863]], "relaxed_in": "r²SCAN+rVV10", "starting_structure": "a measured one from the Crystallography Open Database"}, "values": {"has_imaginary_modes": false, "highest_frequency_cm-1": 897, "optical_frequencies_at_gamma_cm-1": [57, 61, 63, 67, 70, 81, 104, 109, 118, 130, 137, 138, 157, 181, 202, 228, 229, 257, 265, 399, 401], "highest_longitudinal_frequency_at_gamma_cm-1": 734, "frequencies_at_zone_boundary_cm-1": {"q = (1, 0, 0)": [18, 21, 30, 58, 61, 63, 65, 70, 77, 104, 109, 116, 132, 133, 139, 157, 180, 207, 228, 229, 266, 271, 399, 402], "q = (0, 0, 1/2)": [33, 43, 45, 50, 59, 68, 68, 69, 73, 87, 117, 118, 120, 144, 151, 179, 185, 188, 239, 242, 256, 260, 399, 399], "q = (1, 0, 1/2)": [36, 40, 43, 45, 58, 65, 68, 70, 72, 84, 119, 120, 124, 143, 148, 176, 181, 192, 240, 244, 253, 255, 399, 399], "q = (1/2, 1/2, 0)": [42, 52, 85, 87, 89, 95, 98, 114, 115, 116, 129, 135, 136, 164, 172, 195, 258, 261, 270, 276, 279, 286, 849, 897], "q = (1/2, 1/2, 1/2)": [60, 63, 84, 88, 93, 93, 95, 96, 117, 118, 123, 134, 144, 170, 174, 183, 259, 260, 271, 275, 279, 285, 855, 875]}, "dispersion_cm-1": {"(ζ, 0, 0)": {"ζ = 0": [0, 0, 0, 57, 61, 63, 67, 70, 81, 104, 109, 118, 130, 137, 138, 157, 181, 205, 228, 229, 265, 271, 399, 401], "ζ = 1/4*": [7, 8, 11, 57, 61, 63, 67, 70, 80, 104, 109, 118, 130, 137, 138, 157, 180, 205, 228, 229, 266, 271, 399, 401], "ζ = 1/2": [13, 15, 21, 57, 61, 63, 66, 69, 79, 104, 109, 118, 131, 135, 138, 157, 180, 206, 228, 229, 266, 271, 399, 402], "ζ = 3/4*": [17, 19, 28, 58, 61, 63, 65, 69, 78, 104, 109, 117, 132, 134, 139, 157, 180, 207, 228, 229, 266, 271, 399, 402], "ζ = 1": [18, 21, 30, 58, 61, 63, 65, 70, 77, 104, 109, 116, 132, 133, 139, 157, 180, 207, 228, 229, 266, 271, 399, 402]}, "(0, ζ, 0)": {"ζ = 0": [0, 0, 0, 57, 63, 63, 70, 81, 92, 104, 109, 118, 130, 137, 138, 157, 181, 202, 228, 229, 257, 265, 399, 734], "ζ = 1/4*": [30, 32, 73, 76, 78, 80, 84, 110, 114, 116, 132, 133, 135, 161, 176, 197, 198, 201, 249, 251, 265, 267, 709, 834], "ζ = 1/2": [42, 51, 85, 86, 90, 95, 98, 114, 115, 116, 129, 135, 136, 164, 172, 195, 258, 261, 270, 276, 279, 286, 849, 897], "ζ = 3/4*": [34, 37, 72, 78, 79, 82, 83, 111, 114, 115, 129, 133, 136, 161, 176, 198, 200, 202, 249, 251, 266, 267, 709, 789], "ζ = 1": [18, 21, 30, 58, 61, 63, 65, 70, 77, 104, 109, 116, 132, 133, 139, 157, 180, 207, 228, 229, 266, 271, 399, 402]}, "(0, 0, ζ)": {"ζ = 0": [0, 0, 0, 57, 61, 63, 67, 70, 81, 104, 109, 118, 137, 137, 152, 157, 181, 202, 228, 248, 259, 265, 399, 401], "ζ = 1/8*": [10, 10, 22, 57, 59, 65, 67, 69, 78, 102, 109, 119, 132, 141, 151, 160, 181, 201, 229, 248, 258, 265, 399, 401], "ζ = 1/4*": [20, 21, 43, 54, 58, 67, 67, 69, 71, 99, 112, 120, 126, 143, 151, 166, 183, 197, 231, 249, 255, 264, 399, 400], "ζ = 3/8*": [29, 33, 48, 58, 60, 62, 67, 68, 69, 93, 115, 120, 121, 144, 151, 174, 184, 192, 235, 246, 255, 262, 399, 400], "ζ = 1/2": [33, 43, 45, 50, 59, 68, 68, 69, 73, 87, 117, 118, 120, 144, 151, 179, 185, 188, 239, 242, 256, 260, 399, 399]}}, "density_of_states": {"bin_width_cm-1": 50, "percent_of_modes": [6, 26, 25, 14, 6, 15, 0, 0, 1, 1, 1, 0, 0, 1, 1, 1, 2, 1]}, "mean_frequency_cm-1": 189, "mean_frequency_by_element_cm-1": {"Ta": 150, "O": 398, "I": 105}, "debye_temperature_of_the_mean_frequency_K": 363, "widest_gap_cm-1": 112, "branch_groups": [{"branches": 22, "range_cm-1": [0, 286], "kinetic_energy_percent": {"I": 55, "Ta": 27, "O": 18}}, {"branches": 2, "range_cm-1": [398, 897], "kinetic_energy_percent": {"O": 98}}], "zero_point_energy_meV_per_atom": 35.2, "vibrational_free_energy_meV_per_atom": {"50 K": 34, "100 K": 29, "200 K": 8, "298 K": -25, "600 K": -165, "1000 K": -409}, "vibrational_entropy_J_per_K_mol_atoms": {"50 K": 5.3, "100 K": 13.9, "200 K": 27.0, "298 K": 35.7, "600 K": 52.2, "1000 K": 64.7}, "isochoric_heat_capacity_J_per_K_mol_atoms": {"50 K": 8.9, "100 K": 16.1, "200 K": 21.0, "298 K": 22.7, "600 K": 24.2, "1000 K": 24.7}, "isochoric_specific_heat_at_298_K_J_per_g_K": 0.201, "mean_on_site_force_constant_N_per_m": {"Ta": 302, "O": 199, "I": 95}, "rms_displacement_along_one_axis_at_298_K_Å": {"Ta": 0.083, "O": 0.1, "I": 0.103}, "rms_displacement_along_one_axis_at_0_K_Å": {"Ta": 0.03, "O": 0.06, "I": 0.039}, "rms_displacement_by_axis_at_298_K_Å": {"Ta": {"a": 0.099, "b": 0.059, "c": 0.083}, "O": {"a": 0.123, "b": 0.061, "c": 0.106}, "I": {"a": 0.105, "b": 0.108, "c": 0.095}}}, "ground_state": {"method": "r²SCAN+rVV10", "program": "dft", "energy_above_hull_meV_per_atom": 0, "magnetic_order": "none"}, "notes_on_the_results": {"notes": ["The zone's boundary is listed only where a wave doubles the cell. The softest mode there has 51% of its kinetic energy on I and 46% on Ta, and moves the atoms mostly along b."]}, "run_times": {"this_property": ["r²SCAN+rVV10 single point (8 atoms, 128 k-points): 26 s on 4 vCPUs (Intel Xeon).", "r²SCAN+rVV10 single point, 140 runs: from 7 s (8 atoms, 128 k-points) to 96 s (32 atoms, 32 k-points) on 16 vCPUs, summing to 74 min.", "r²SCAN DFPT permittivity and Born charges with their ground state (8 atoms, 120 k-points, further k-points of its own for the field's response): 36 s on 16 vCPUs (AMD EPYC).", "phonopy, phonon spectrum and thermal properties from given force constants (8 atoms): 2 s on 4 vCPUs (AMD EPYC).", "phonopy, phonon density of states from given force constants (8 atoms): 2 s on 4 vCPUs (AMD EPYC).", "phonopy, phonon dispersion from given force constants (8 atoms): 1 s on 4 vCPUs (AMD EPYC).", "Together these used 20 vCPU-hours."]}}